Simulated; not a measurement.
{"material": "amorphous Si₁O₁.₇₁N₀.₁₉ on GaAs", "family": "amorphous insulators on silicon, germanium and other cubic channels", "design": {"channel": "GaAs", "host": "Si", "guest": "Si", "share": 0.1, "nitrogen": 0.1}, "what": "one periodic stack of amorphous Si₁O₁.₇₁N₀.₁₉ and GaAs(001), with two interfaces", "formula": "Ga48As40N10O99Si51", "method": "A stack is periodic, with two abrupt interfaces on GaAs(001), and has no native oxide, interlayer, hydrogen or fixed charge. Both of the channel's faces end in Ga. The insulator has just enough extra anions to take the electrons of the faces' cut bonds. The insulator was melted and quenched between the faces by the learned potential PET-MAD, with every mass set to 25 u, under restraints that keep the channel whole, its back bonds free of anions, the anions apart and the film unpolarised. Then r²SCAN relaxed it for up to about eight steps at one k-point, with the channel's inner planes held, and lined up the two sides by the potentials at their atoms. The insulator's edges are medians over 6 cells of the glass alone, which PET-MAD quenched and r²SCAN relaxed. They are from PBE0 with 1/ε∞ of exact exchange, in one snapshot of PET-MAD's zero-point and 300 K vibrations. The channel's edges are HSE06's at r²SCAN's lattice, with the valence edge raised as spin–orbit coupling raises r²SCAN's. The code is our DFT code, but for the channel's lattice and spin–orbit shift and the glass's ε∞, which are VASP's.", "check_against_measurements": {"summary": "This method failed its check, against internal photoemission from one group on 12 channels and photoemission from seven groups on silicon. Between channels, a change in the insulator's conduction edge over the channel's valence edge was 0.68 eV off (root mean square), where 0.5 was allowed and predicting no change gives 0.70. A change of insulator was 0.69 eV off for electrons, against 0.64, and 0.87 for holes, against 0.92. Without silica, both were about twice as far off as predicting no change. Against internal photoemission, the conduction edges of insulators other than silica lay 0.5 eV too low on silicon, on average, and 0.5 eV too high on germanium. Barriers for holes were 0.7 eV too high on average, and Al₂O₃'s and HfO₂'s on silicon 0.9 to 2.3 eV too high. Nine of the alloy channels weren't compared, SiGe among them. The channel's gap, which the barrier for electrons subtracts, is unchecked, as are the density, the permittivity and the bonds.", "properties": {}}, "caveats": ["The potential feels no long-range field, and it sets where the ions near the interface end up, and so the interface's dipole. Melting eight pairs again in r²SCAN moved their mean barriers by up to 0.7 eV, and the standard errors leave that out.", "A stack has a gap if r²SCAN gives it over 0.3 eV at its one k-point. The others are averaged in, and the mean is unsound if they are the majority.", "By our own rule, a cell is partly crystallised if its cations' strongest Bragg peak is over half a perfect crystal's. Glassy ones have 0.15 to 0.4 of it, and some lie between.", "The hybrid's gaps of these glasses can miss those of real films by about 2 eV either way. Silica's is 9.9 eV against a measured 8.9 (Afanas'ev and Stesmans, 2000)."], "this_stack": {"electron_barrier_ev": 3.623, "hole_barrier_ev": 3.692, "r2scan_gap_at_one_k_point_ev": 1.126}, "mean_of_all_stacks": {"electron_barrier_ev": 3.853, "hole_barrier_ev": 3.462, "percent_with_a_gap": 70.0}, "partly_crystallised": false, "strongest_bragg_peak_of_the_cations": 0.166, "mean_atom_of_the_channel_faces": {"bonds_to_insulator_anions": 2.0, "bonds_to_insulator_cations": 0.062, "bonds_along_the_face": 0.0, "share_with_under_four_bonds": 0.125}, "largest_force_left_ev_angstrom": 0.064, "quench_ps": 13.8, "structure_from_learned_potential": {"lattice_angstrom": [[11.336, 0.0, 0.0], [0.0, 11.336, 0.0], [0.0, 0.0, 31.907]], "sites_fractional": [["Ga", 0.0024, 0.0064, 0.443], ["Ga", 0.2184, 0.2296, 0.4357], ["Ga", 0.9901, 0.4724, 0.4341], ["Ga", 0.3362, 0.767, 0.4576], ["Ga", 0.4579, 0.0316, 0.4749], ["Ga", 0.7668, 0.2636, 0.4359], ["Ga", 0.5416, 0.5051, 0.4377], ["Ga", 0.7298, 0.742, 0.4371], ["As", 0.1161, 0.3618, 0.3886], ["As", 0.3746, 0.1106, 0.4041], ["As", 0.1404, 0.8698, 0.4072], ["As", 0.3844, 0.6208, 0.4028], ["As", 0.6415, 0.3778, 0.3901], ["As", 0.8693, 0.1133, 0.3964], ["As", 0.6067, 0.8866, 0.4039], ["As", 0.8815, 0.6295, 0.3992], ["Ga", 0.988, 0.237, 0.3508], ["Ga", 0.2477, 0.9945, 0.3572], ["Ga", 0.0113, 0.7593, 0.3575], ["Ga", 0.2504, 0.5004, 0.3549], ["Ga", 0.4966, 0.245, 0.3565], ["Ga", 0.7393, 0.9892, 0.3551], ["Ga", 0.5018, 0.7532, 0.3563], ["Ga", 0.7603, 0.5105, 0.3515], ["As", 0.125, 0.125, 0.3109], ["As", 0.375, 0.375, 0.3109], ["As", 0.125, 0.625, 0.3109], ["As", 0.375, 0.875, 0.3109], ["As", 0.625, 0.125, 0.3109], ["As", 0.875, 0.375, 0.3109], ["As", 0.625, 0.625, 0.3109], ["As", 0.875, 0.875, 0.3109], ["Ga", 0.0, 0.0, 0.2665], ["Ga", 0.25, 0.25, 0.2665], ["Ga", 0.0, 0.5, 0.2665], ["Ga", 0.25, 0.75, 0.2665], ["Ga", 0.5, 0.0, 0.2665], ["Ga", 0.75, 0.25, 0.2665], ["Ga", 0.5, 0.5, 0.2665], ["Ga", 0.75, 0.75, 0.2665], ["As", 0.125, 0.375, 0.2221], ["As", 0.375, 0.125, 0.2221], ["As", 0.125, 0.875, 0.2221], ["As", 0.375, 0.625, 0.2221], ["As", 0.625, 0.375, 0.2221], ["As", 0.875, 0.125, 0.2221], ["As", 0.625, 0.875, 0.2221], ["As", 0.875, 0.625, 0.2221], ["Ga", 0.0, 0.25, 0.1776], ["Ga", 0.25, 0.0, 0.1776], ["Ga", 0.0, 0.75, 0.1776], ["Ga", 0.25, 0.5, 0.1776], ["Ga", 0.5, 0.25, 0.1776], ["Ga", 0.75, 0.0, 0.1776], ["Ga", 0.5, 0.75, 0.1776], ["Ga", 0.75, 0.5, 0.1776], ["As", 0.125, 0.125, 0.1332], ["As", 0.375, 0.375, 0.1332], ["As", 0.125, 0.625, 0.1332], ["As", 0.375, 0.875, 0.1332], ["As", 0.625, 0.125, 0.1332], ["As", 0.875, 0.375, 0.1332], ["As", 0.625, 0.625, 0.1332], ["As", 0.875, 0.875, 0.1332], ["Ga", 0.003, 0.9938, 0.09], ["Ga", 0.2475, 0.2486, 0.086], ["Ga", 0.0004, 0.4944, 0.0902], ["Ga", 0.2511, 0.7553, 0.088], ["Ga", 0.4957, 0.0053, 0.0855], ["Ga", 0.7509, 0.2505, 0.0912], ["Ga", 0.4951, 0.5094, 0.0894], ["Ga", 0.7497, 0.7558, 0.0885], ["As", 0.1214, 0.3805, 0.0427], ["As", 0.3601, 0.1153, 0.0364], ["As", 0.1296, 0.8802, 0.0416], ["As", 0.382, 0.645, 0.0412], ["As", 0.6166, 0.3737, 0.0481], ["As", 0.8835, 0.1291, 0.0512], ["As", 0.6354, 0.8883, 0.0397], ["As", 0.8788, 0.6244, 0.0472], ["Ga", 0.0049, 0.2342, 0.0012], ["Ga", 0.2059, 0.0094, 0.9818], ["Ga", 0.0404, 0.7193, 0.0037], ["Ga", 0.2608, 0.5039, 0.0028], ["Ga", 0.45, 0.2922, 0.0086], ["Ga", 0.7503, 0.0427, 0.0019], ["Ga", 0.4958, 0.7883, 0.994], ["Ga", 0.7107, 0.5348, 0.0127], ["Si", 0.3182, 0.19, 0.5854], ["O", 0.4255, 0.7605, 0.7084], ["Si", 0.1887, 0.2588, 0.7284], ["O", 0.0292, 0.8946, 0.8439], ["O", 0.2623, 0.4144, 0.8282], ["Si", 0.8962, 0.6567, 0.9261], ["O", 0.5793, 0.9367, 0.6952], ["O", 0.4767, 0.6793, 0.6258], ["N", 0.7221, 0.7771, 0.5014], ["Si", 0.6416, 0.8798, 0.7897], ["Si", 0.7563, 0.829, 0.8715], ["Si", 0.2762, 0.0335, 0.8614], ["Si", 0.3581, 0.8473, 0.919], ["O", 0.9955, 0.5545, 0.9176], ["Si", 0.2961, 0.7574, 0.7307], ["O", 0.7895, 0.9683, 0.8803], ["O", 0.5807, 0.3283, 0.6197], ["N", 0.2154, 0.1203, 0.7062], ["O", 0.1836, 0.3872, 0.7055], ["O", 0.075, 0.6385, 0.5454], ["Si", 0.3717, 0.5889, 0.6184], ["O", 0.6353, 0.7854, 0.8953], ["O", 0.494, 0.4023, 0.4757], ["O", 0.4174, 0.7105, 0.9133], ["O", 0.9772, 0.064, 0.5874], ["O", 0.6188, 0.7791, 0.7545], ["Si", 0.1152, 0.0264, 0.5848], ["O", 0.4312, 0.1084, 0.5753], ["O", 0.7211, 0.154, 0.8231], ["Si", 0.4993, 0.3644, 0.5802], ["Si", 0.2134, 0.6293, 0.545], ["Si", 0.4781, 0.9749, 0.568], ["O", 0.9077, 0.7962, 0.5528], ["O", 0.4677, 0.7107, 0.8354], ["O", 0.7626, 0.1729, 0.5968], ["O", 0.9897, 0.1026, 0.8967], ["Si", 0.5436, 0.2808, 0.4944], ["O", 0.7866, 0.5748, 0.9388], ["O", 0.4665, 0.3149, 0.8185], ["Si", 0.0494, 0.0052, 0.8131], ["Si", 0.8774, 0.5358, 0.7307], ["O", 0.6445, 0.566, 0.5469], ["Si", 0.2054, 0.5231, 0.6905], ["O", 0.3107, 0.9311, 0.484], ["O", 0.8497, 0.0167, 0.9575], ["O", 0.0672, 0.155, 0.4688], ["O", 0.3551, 0.897, 0.5669], ["O", 0.6741, 0.1777, 0.9801], ["Si", 0.7474, 0.2919, 0.7214], ["O", 0.5769, 0.3194, 0.5423], ["Si", 0.7533, 0.2671, 0.9528], ["Si", 0.7253, 0.6177, 0.5107], ["Si", 0.6921, 0.4983, 0.8385], ["O", 0.0845, 0.5632, 0.6668], ["Si", 0.7, 0.6067, 0.6727], ["N", 0.8532, 0.5932, 0.6818], ["O", 0.6155, 0.3234, 0.7391], ["O", 0.4632, 0.8925, 0.9525], ["O", 0.0151, 0.7792, 0.6543], ["O", 0.1643, 0.0692, 0.8322], ["O", 0.911, 0.915, 0.4786], ["O", 0.6769, 0.5786, 0.6234], ["O", 0.828, 0.5461, 0.8351], ["O", 0.5659, 0.7557, 0.5627], ["O", 0.3628, 0.3214, 0.5755], ["O", 0.8614, 0.5868, 0.5226], ["Si", 0.8539, 0.1068, 0.5652], ["Si", 0.2666, 0.0717, 0.6599], ["Si", 0.0144, 0.763, 0.8603], ["O", 0.2617, 0.3337, 0.4748], ["Si", 0.1132, 0.1612, 0.9157], ["Si", 0.579, 0.6296, 0.5895], ["O", 0.0155, 0.9852, 0.6942], ["O", 0.8816, 0.3008, 0.9693], ["O", 0.3635, 0.3174, 0.8926], ["N", 0.1114, 0.1461, 0.9688], ["O", 0.6724, 0.3796, 0.9393], ["Si", 0.3583, 0.3723, 0.7917], ["N", 0.1662, 0.9791, 0.633], ["O", 0.0576, 0.2056, 0.7437], ["O", 0.221, 0.5032, 0.9026], ["O", 0.3765, 0.1228, 0.8463], ["Si", 0.1757, 0.4241, 0.497], ["O", 0.1348, 0.9267, 0.5471], ["O", 0.9276, 0.6158, 0.6046], ["Si", 0.7985, 0.0948, 0.7859], ["O", 0.937, 0.7449, 0.9626], ["N", 0.6068, 0.557, 0.881], ["O", 0.1052, 0.521, 0.4695], ["O", 0.3896, 0.0031, 0.6621], ["O", 0.0733, 0.3434, 0.5204], ["O", 0.2543, 0.7417, 0.5147], ["Si", 0.6932, 0.2298, 0.8629], ["Si", 0.53, 0.0035, 0.655], ["O", 0.6642, 0.2242, 0.4762], ["O", 0.9915, 0.5211, 0.763], ["O", 0.4297, 0.4586, 0.7587], ["O", 0.1231, 0.7209, 0.8914], ["O", 0.9068, 0.3379, 0.4627], ["N", 0.8794, 0.7491, 0.8849], ["Si", 0.941, 0.6585, 0.557], ["Si", 0.2412, 0.38, 0.8779], ["N", 0.543, 0.9563, 0.52], ["Si", 0.9708, 0.6408, 0.6521], ["Si", 0.0984, 0.8867, 0.6703], ["O", 0.5942, 0.5788, 0.9725], ["O", 0.8021, 0.1803, 0.7456], ["O", 0.2846, 0.2765, 0.7652], ["Si", 0.4091, 0.8382, 0.819], ["O", 0.8251, 0.4052, 0.7329], ["Si", 0.6752, 0.2263, 0.6333], ["O", 0.8945, 0.1923, 0.5268], ["O", 0.7359, 0.9765, 0.7712], ["O", 0.0912, 0.9749, 0.7663], ["Si", 0.1304, 0.6003, 0.9196], ["Si", 0.4423, 0.2389, 0.8606], ["O", 0.0144, 0.6788, 0.8197], ["Si", 0.5732, 0.4584, 0.7493], ["O", 0.5921, 0.1298, 0.655], ["O", 0.3143, 0.5172, 0.6563], ["O", 0.1346, 0.2892, 0.892], ["O", 0.6782, 0.5847, 0.4635], ["O", 0.7789, 0.1905, 0.9051], ["O", 0.5561, 0.9459, 0.6092], ["O", 0.2907, 0.1935, 0.6349], ["O", 0.3134, 0.7988, 0.78], ["O", 0.243, 0.8772, 0.9485], ["O", 0.2421, 0.6218, 0.7254], ["O", 0.2565, 0.5044, 0.5283], ["Si", 0.5639, 0.801, 0.7092], ["O", 0.6288, 0.5053, 0.7936], ["O", 0.9275, 0.078, 0.8078], ["Si", 0.8599, 0.0577, 0.9103], ["O", 0.4674, 0.5086, 0.5869], ["O", 0.7177, 0.3651, 0.854], ["O", 0.2673, 0.6472, 0.591], ["O", 0.6549, 0.7393, 0.6771], ["O", 0.2295, 0.0792, 0.907], ["O", 0.4427, 0.1806, 0.4937], ["O", 0.2026, 0.838, 0.7021], ["O", 0.5657, 0.2073, 0.8827], ["O", 0.8209, 0.6376, 0.7621], ["O", 0.363, 0.3966, 0.9808], ["Si", 0.5722, 0.8107, 0.5155], ["Si", 0.6563, 0.5213, 0.9303], ["Si", 0.987, 0.2539, 0.4955], ["O", 0.7306, 0.8097, 0.8229], ["Si", 0.0861, 0.0677, 0.7278], ["Si", 0.8371, 0.8765, 0.5189], ["O", 0.1601, 0.6186, 0.9707], ["O", 0.7915, 0.9899, 0.5455], ["O", 0.4857, 0.7456, 0.4826], ["O", 0.621, 0.5331, 0.7083], ["Si", 0.5295, 0.692, 0.8802], ["N", 0.3333, 0.8938, 0.8663], ["Si", 0.2615, 0.8841, 0.5296], ["N", 0.515, 0.9316, 0.8071], ["O", 0.7553, 0.2779, 0.671], ["O", 0.1968, 0.1357, 0.5661], ["Si", 0.9147, 0.599, 0.7986]]}, "structure_after_r2scan": {"lattice_angstrom": [[11.336, 0.0, 0.0], [0.0, 11.336, 0.0], [0.0, 0.0, 31.907]], "sites_fractional": [["Ga", 0.9991, 0.0068, 0.4442], ["Ga", 0.2136, 0.2298, 0.4369], ["Ga", 0.9866, 0.4721, 0.4352], ["Ga", 0.3325, 0.7699, 0.4583], ["Ga", 0.4499, 0.0349, 0.4788], ["Ga", 0.7622, 0.2623, 0.4371], ["Ga", 0.5403, 0.5062, 0.4384], ["Ga", 0.7267, 0.7417, 0.4386], ["As", 0.1137, 0.3626, 0.3891], ["As", 0.3728, 0.1127, 0.4063], ["As", 0.1394, 0.871, 0.4083], ["As", 0.3833, 0.6221, 0.4036], ["As", 0.6413, 0.379, 0.3906], ["As", 0.8666, 0.1129, 0.3973], ["As", 0.6069, 0.8855, 0.4038], ["As", 0.8797, 0.6307, 0.4006], ["Ga", 0.9866, 0.2359, 0.3514], ["Ga", 0.2485, 0.9954, 0.3579], ["Ga", 0.0108, 0.7589, 0.358], ["Ga", 0.2503, 0.5003, 0.3557], ["Ga", 0.4965, 0.2454, 0.3574], ["Ga", 0.7388, 0.9878, 0.3552], ["Ga", 0.5017, 0.7524, 0.3565], ["Ga", 0.7608, 0.5112, 0.3519], ["As", 0.125, 0.125, 0.3109], ["As", 0.375, 0.375, 0.3109], ["As", 0.125, 0.625, 0.3109], ["As", 0.375, 0.875, 0.3109], ["As", 0.625, 0.125, 0.3109], ["As", 0.875, 0.375, 0.3109], ["As", 0.625, 0.625, 0.3109], ["As", 0.875, 0.875, 0.3109], ["Ga", 0.0, 0.0, 0.2665], ["Ga", 0.25, 0.25, 0.2665], ["Ga", 0.0, 0.5, 0.2665], ["Ga", 0.25, 0.75, 0.2665], ["Ga", 0.5, 0.0, 0.2665], ["Ga", 0.75, 0.25, 0.2665], ["Ga", 0.5, 0.5, 0.2665], ["Ga", 0.75, 0.75, 0.2665], ["As", 0.125, 0.375, 0.2221], ["As", 0.375, 0.125, 0.2221], ["As", 0.125, 0.875, 0.2221], ["As", 0.375, 0.625, 0.2221], ["As", 0.625, 0.375, 0.2221], ["As", 0.875, 0.125, 0.2221], ["As", 0.625, 0.875, 0.2221], ["As", 0.875, 0.625, 0.2221], ["Ga", 0.0, 0.25, 0.1776], ["Ga", 0.25, 0.0, 0.1776], ["Ga", 0.0, 0.75, 0.1776], ["Ga", 0.25, 0.5, 0.1776], ["Ga", 0.5, 0.25, 0.1776], ["Ga", 0.75, 0.0, 0.1776], ["Ga", 0.5, 0.75, 0.1776], ["Ga", 0.75, 0.5, 0.1776], ["As", 0.125, 0.125, 0.1332], ["As", 0.375, 0.375, 0.1332], ["As", 0.125, 0.625, 0.1332], ["As", 0.375, 0.875, 0.1332], ["As", 0.625, 0.125, 0.1332], ["As", 0.875, 0.375, 0.1332], ["As", 0.625, 0.625, 0.1332], ["As", 0.875, 0.875, 0.1332], ["Ga", 0.0033, 0.9936, 0.0903], ["Ga", 0.2481, 0.2475, 0.086], ["Ga", 0.0017, 0.4935, 0.0908], ["Ga", 0.2519, 0.7549, 0.0881], ["Ga", 0.4965, 0.0031, 0.0852], ["Ga", 0.7487, 0.2526, 0.0912], ["Ga", 0.4954, 0.5088, 0.0893], ["Ga", 0.7495, 0.7564, 0.0889], ["As", 0.1201, 0.378, 0.0429], ["As", 0.3607, 0.1144, 0.0363], ["As", 0.1309, 0.8815, 0.0422], ["As", 0.3826, 0.6428, 0.0417], ["As", 0.6194, 0.3773, 0.0469], ["As", 0.8811, 0.1287, 0.0524], ["As", 0.6349, 0.8837, 0.0395], ["As", 0.8817, 0.6261, 0.0487], ["Ga", 0.0013, 0.233, 0.0023], ["Ga", 0.206, 0.0093, 0.9823], ["Ga", 0.0411, 0.7196, 0.0054], ["Ga", 0.2618, 0.5011, 0.0043], ["Ga", 0.4526, 0.291, 0.0089], ["Ga", 0.7481, 0.0402, 0.0035], ["Ga", 0.5027, 0.7728, 0.9931], ["Ga", 0.7184, 0.5382, 0.0119], ["Si", 0.3186, 0.1883, 0.5875], ["O", 0.4238, 0.7585, 0.7109], ["Si", 0.1864, 0.2597, 0.7313], ["O", 0.024, 0.8888, 0.8453], ["O", 0.2639, 0.4156, 0.8309], ["Si", 0.8948, 0.6521, 0.9291], ["O", 0.5755, 0.9361, 0.6986], ["O", 0.4739, 0.6791, 0.6277], ["N", 0.719, 0.7778, 0.5027], ["Si", 0.6404, 0.8782, 0.7923], ["Si", 0.7559, 0.8264, 0.8739], ["Si", 0.2747, 0.0297, 0.8645], ["Si", 0.3595, 0.8433, 0.9213], ["O", 0.9945, 0.5505, 0.9204], ["Si", 0.295, 0.7571, 0.7336], ["O", 0.791, 0.9651, 0.883], ["O", 0.5811, 0.3246, 0.6203], ["N", 0.2132, 0.1224, 0.7084], ["O", 0.1807, 0.3875, 0.7079], ["O", 0.0731, 0.6421, 0.5468], ["Si", 0.3699, 0.5875, 0.6209], ["O", 0.6345, 0.7835, 0.8977], ["O", 0.4873, 0.4014, 0.4748], ["O", 0.4167, 0.7054, 0.9148], ["O", 0.9772, 0.0648, 0.5885], ["O", 0.6179, 0.7763, 0.7571], ["Si", 0.1147, 0.0249, 0.5872], ["O", 0.433, 0.1073, 0.5789], ["O", 0.7211, 0.1486, 0.8258], ["Si", 0.4988, 0.3633, 0.5814], ["Si", 0.2112, 0.6285, 0.547], ["Si", 0.4765, 0.9726, 0.5711], ["O", 0.9041, 0.7973, 0.5545], ["O", 0.4688, 0.7087, 0.8371], ["O", 0.7639, 0.1729, 0.5988], ["O", 0.9885, 0.1027, 0.8981], ["Si", 0.5367, 0.2819, 0.4952], ["O", 0.7863, 0.568, 0.9434], ["O", 0.4657, 0.3114, 0.8206], ["Si", 0.0476, 0.0009, 0.8156], ["Si", 0.8742, 0.5354, 0.7329], ["O", 0.6427, 0.5671, 0.5488], ["Si", 0.2031, 0.5236, 0.6932], ["O", 0.3058, 0.9326, 0.4871], ["O", 0.8509, 0.0163, 0.9598], ["O", 0.0623, 0.1554, 0.4697], ["O", 0.3518, 0.8977, 0.5699], ["O", 0.6705, 0.1745, 0.9816], ["Si", 0.7446, 0.2907, 0.7236], ["O", 0.5751, 0.3252, 0.5422], ["Si", 0.7488, 0.2656, 0.9549], ["Si", 0.7236, 0.6186, 0.5126], ["Si", 0.692, 0.4936, 0.8406], ["O", 0.0827, 0.5643, 0.6693], ["Si", 0.6979, 0.6077, 0.6749], ["N", 0.8513, 0.5941, 0.6842], ["O", 0.6122, 0.3225, 0.7405], ["O", 0.4657, 0.8852, 0.9544], ["O", 0.0132, 0.7807, 0.6573], ["O", 0.1603, 0.064, 0.8364], ["O", 0.9075, 0.9149, 0.4797], ["O", 0.6748, 0.5805, 0.6254], ["O", 0.8294, 0.5368, 0.8371], ["O", 0.5583, 0.7539, 0.5634], ["O", 0.3627, 0.3196, 0.5769], ["O", 0.8597, 0.5886, 0.5245], ["Si", 0.8533, 0.1063, 0.5668], ["Si", 0.265, 0.0734, 0.6624], ["Si", 0.0118, 0.7576, 0.8626], ["O", 0.2562, 0.3352, 0.4755], ["Si", 0.1121, 0.1603, 0.9176], ["Si", 0.576, 0.6297, 0.5913], ["O", 0.0147, 0.9859, 0.6978], ["O", 0.8767, 0.3015, 0.9709], ["O", 0.3643, 0.3153, 0.8948], ["N", 0.1088, 0.1455, 0.9704], ["O", 0.6664, 0.378, 0.9415], ["Si", 0.3583, 0.3719, 0.7943], ["N", 0.164, 0.98, 0.6359], ["O", 0.0566, 0.2053, 0.7472], ["O", 0.2198, 0.4999, 0.9057], ["O", 0.372, 0.1207, 0.8481], ["Si", 0.1705, 0.4246, 0.4984], ["O", 0.1319, 0.9226, 0.5503], ["O", 0.9276, 0.6187, 0.6069], ["Si", 0.7968, 0.0916, 0.7878], ["O", 0.9354, 0.7428, 0.9646], ["N", 0.608, 0.5555, 0.8826], ["O", 0.1004, 0.5219, 0.4709], ["O", 0.3881, 0.0055, 0.6645], ["O", 0.0683, 0.3434, 0.5217], ["O", 0.2557, 0.7404, 0.5172], ["Si", 0.6908, 0.2247, 0.8652], ["Si", 0.5283, 0.0016, 0.6578], ["O", 0.653, 0.2202, 0.4752], ["O", 0.9896, 0.5175, 0.7646], ["O", 0.4289, 0.4586, 0.7613], ["O", 0.1209, 0.717, 0.8935], ["O", 0.9023, 0.3368, 0.4635], ["N", 0.8763, 0.7416, 0.8869], ["Si", 0.9392, 0.6603, 0.5591], ["Si", 0.2421, 0.3784, 0.8803], ["N", 0.5382, 0.9564, 0.5223], ["Si", 0.9693, 0.6423, 0.6547], ["Si", 0.0972, 0.8876, 0.6735], ["O", 0.5922, 0.5861, 0.9733], ["O", 0.7989, 0.1799, 0.7482], ["O", 0.2827, 0.278, 0.7679], ["Si", 0.4102, 0.8372, 0.8213], ["O", 0.8211, 0.4051, 0.7346], ["Si", 0.6754, 0.224, 0.6352], ["O", 0.8904, 0.1912, 0.5278], ["O", 0.735, 0.9736, 0.7726], ["O", 0.0953, 0.974, 0.7692], ["Si", 0.1292, 0.5976, 0.9223], ["Si", 0.4406, 0.235, 0.8626], ["O", 0.0141, 0.6724, 0.8221], ["Si", 0.572, 0.4577, 0.7514], ["O", 0.5935, 0.1263, 0.6565], ["O", 0.312, 0.5173, 0.659], ["O", 0.1354, 0.2866, 0.893], ["O", 0.6771, 0.5843, 0.4653], ["O", 0.7764, 0.1882, 0.9074], ["O", 0.5533, 0.9407, 0.6123], ["O", 0.2881, 0.1944, 0.6368], ["O", 0.3131, 0.7983, 0.7826], ["O", 0.2441, 0.8739, 0.9503], ["O", 0.2402, 0.6219, 0.7281], ["O", 0.2517, 0.5032, 0.5299], ["Si", 0.5619, 0.7999, 0.7122], ["O", 0.6295, 0.5021, 0.7956], ["O", 0.9266, 0.0736, 0.8087], ["Si", 0.8598, 0.0567, 0.9126], ["O", 0.4662, 0.5072, 0.5894], ["O", 0.7134, 0.36, 0.8562], ["O", 0.2651, 0.644, 0.5931], ["O", 0.6518, 0.7398, 0.6794], ["O", 0.2291, 0.0769, 0.9102], ["O", 0.4339, 0.1836, 0.4975], ["O", 0.2021, 0.8384, 0.7049], ["O", 0.5632, 0.2004, 0.8846], ["O", 0.8204, 0.6364, 0.7651], ["O", 0.3642, 0.3955, 0.9817], ["Si", 0.5679, 0.8113, 0.5166], ["Si", 0.6531, 0.52, 0.9323], ["Si", 0.9825, 0.2539, 0.4967], ["O", 0.7306, 0.8088, 0.8253], ["Si", 0.0866, 0.0681, 0.7311], ["Si", 0.8341, 0.8771, 0.5204], ["O", 0.1595, 0.618, 0.9728], ["O", 0.7892, 0.9908, 0.5469], ["O", 0.4839, 0.75, 0.4819], ["O", 0.6194, 0.5332, 0.7105], ["Si", 0.5297, 0.6902, 0.882], ["N", 0.3338, 0.8911, 0.869], ["Si", 0.2592, 0.8823, 0.5325], ["N", 0.5151, 0.9308, 0.8096], ["O", 0.7541, 0.276, 0.6731], ["O", 0.1986, 0.1317, 0.5679], ["Si", 0.9145, 0.5933, 0.8009]]}, "definitions": "The barrier for holes is the channel's valence edge less the insulator's, and that for electrons is the insulator's conduction edge less the channel's. By our own rule, the glass's valence edge passes over one filled level for every 20 anions, which in oxides usually puts it 0.2 to 0.7 eV under the highest, and with nitrogen can put it further. Its conduction edge passes over up to as many empty levels that are spread over fewer than ten atoms.", "run_times": ["r²SCAN and HSE06 on the channel's crystal in our DFT code (8 atoms): 46 s on 16 vCPUs (Intel Xeon).", "melt, quench and vibrations of the glass with PET-MAD, 6 runs (119 atoms): 1,652 to 2,579 s each on 4 vCPUs (AMD EPYC).", "r²SCAN relaxation of the glass in our DFT code, 6 runs (119 atoms): 101 to 241 s each on 16 vCPUs (AMD EPYC, Intel Xeon).", "levels of the glass in our DFT code, once with HSE06 and twice with dielectric-dependent PBE0, 6 runs (119 atoms): 208 to 285 s each on 16 vCPUs (AMD EPYC).", "melt and quench of the insulator on the channel with PET-MAD, 10 runs (248 atoms): 570 to 1,931 s each on 16 vCPUs (AMD EPYC, Intel Xeon).", "r²SCAN relaxation of the stack in our DFT code, 10 runs (248 atoms): 221 to 701 s each on 16 vCPUs (AMD EPYC, Intel Xeon)."]}